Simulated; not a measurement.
{"formula": "CaTiF6", "space_group": "Fm-3m", "property": "surface energy and band edges", "of": {"face": "(1 1 0)", "termination": "2 F, with CaTiF2 at 1.32 Å beneath it as cut"}, "method": {"name": "r²SCAN on a slab, with HSE06 for the band edges that are marked so", "program": "dft", "known_error": "In our tests on ten faces, ionisation energies were on average 0.4 eV off in HSE06 and 0.8 in r²SCAN, and up to 1.1 and 1.7 too low (MgO), and seven faces' affinities 0.3 and 0.4 eV off on average, and up to 0.9 and 1.2; the surface energy is untested."}, "notes": ["The band edges are the crystal's own, and leave out the face's states in the gap.", "The cut breaks 8.3 Ca–F (2.25 Å) bonds per nm², for the two new faces together.", "The slab is bare and stoichiometric. A learned potential (PET-OMat) chose its cut and starting positions, from which r²SCAN relaxed it, with its middle held. A reconstruction may have been missed.", "The remaining notes are on the crystal's structure and ground state.", "A measured crystal that otherwise matches it is reported with a distortion to a lower symmetry, which the calculated one lacks.", "The gap of a halide in r²SCAN is typically 25 to 35% too narrow, by our tests."], "caution": "Some of these results are doubtful; see the notes after them.", "values": {"surface_energy_J_per_m2": 0.58, "ionisation_energy_eV": 9.86, "electron_affinity_eV": 4.47, "ionisation_energy_hse06_eV": 11.04, "electron_affinity_hse06_eV": 3.97, "gap_at_face_eV": 4.09, "filled_surface_states_above_valence_top_eV": 1.01, "empty_surface_states_below_conduction_bottom_eV": 0.3, "tensile_surface_stress_averaged_over_directions_N_per_m": 0.2, "outer_atoms_move_out_from_slab_middle_A": {"F": -0.01}}, "structure": {"cell": {"a": 8.241}, "sites": [["Ca", "4a", 0, 0, 0], ["Ti", "4b", 0.5, 0.5, 0.5], ["F", "24e", 0.2731, 0, 0]], "relaxed_in": "r²SCAN", "starting_structure": "a measured one from the Crystallography Open Database", "slab": {"atoms": 48, "thickness_A": 17.5, "surface_cell": {"a": 5.83, "b": 8.24, "gamma": 90.0}}}, "ground_state": {"method": "r²SCAN", "program": "dft", "energy_above_hull_meV_per_atom": 0, "magnetic_order": "none"}, "notes_on_the_results": {"notes": ["The surface stress isn't converged with thickness: a thinner slab gives 0.5 N/m.", "The remaining notes are on the crystal's structure and ground state.", "The crystal's relaxation began in space group R-3m with 8 atoms in the primitive cell, and ended within 0.03 Å of the higher symmetry of space group Fm-3m."]}, "run_times": {"this_property": ["The learned potential PET-OMat, first guess at the structure, which DFT may not use (8 atoms): 11 s on 4 vCPUs (AMD EPYC).", "The learned potential PET-OMat, screening and relaxations of candidate slabs, 3 runs (at most 128 atoms): from 55 s (1 face) to 4.7 min (7 faces) on 16 vCPUs, summing to 7.6 min.", "r²SCAN relaxation in a fixed cell, 6 runs (cell with vacuum): from 9 s (24 atoms, 9 k-points, 5 steps) to 57 s (80 atoms, 6 k-points, 8 steps) on 16 vCPUs (AMD EPYC), summing to 2.6 min.", "r²SCAN single point, 6 runs: from 12 s (8 atoms, 96 k-points) to 27 s (32 atoms, 6 k-points, cell with vacuum) on 4 vCPUs (AMD EPYC), summing to 1.9 min.", "r²SCAN single point, 6 runs (cell with vacuum): from 15 s (32 atoms, 12 k-points) to 39 s (80 atoms, 8 k-points) on 16 vCPUs (AMD EPYC), summing to 2.3 min.", "r²SCAN single point with band energies, 3 runs (cell with vacuum): from 42 s (40 atoms, 16 k-points, bands at 28 k-points) to 76 s (80 atoms, 8 k-points, bands at 22 k-points) on 16 vCPUs (AMD EPYC), summing to 2.7 min.", "r²SCAN single point with band energies, 2 runs (8 atoms, bands at 1 k-point): 7 s (50 k-points) and 7 s (4×4×4 k-mesh) on 4 vCPUs (AMD EPYC).", "HSE06 single point (8 atoms, 50 k-points): 9 s on 16 vCPUs (AMD EPYC).", "HSE06 single point, 3 runs (cell with vacuum): from 5.5 min (24 atoms, 9 k-points) to 26 min (48 atoms, 6 k-points) on 16 vCPUs (AMD EPYC), summing to 39 min.", "Together these used 15 vCPU-hours.", "These runs were for 3 cuts of its faces together."]}}